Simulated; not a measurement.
{"material": "amorphous SiO₂/largely crystalline HfO₂ with an oxide layer of 75% Ce and 25% Lu", "family": "dipole layers between amorphous silica and largely crystalline hafnia", "design": {"dopant": "Lu", "codopant": "Ce", "share": 75}, "added_cations_1e14_per_cm2": {"Ce": 5.44, "Lu": 1.81}, "method": "Learned potentials made this structure. NEP89 quenched the two films, and PET-MAD relaxed them, and then, with every mass set to 25 u, melted the middle of the stack at 5000 K, held it at 3200 K for 4.5 ps, cooled it to 1400 K in 9 ps and then to 100 K, and relaxed it. r²SCAN at 500 eV (PAW, Γ point, dipole correction) then relaxed it for up to 12 steps, towards 0.12 eV/Å. Atoms tagged 0 stayed where the potentials put them, and those tagged 2 moved as one body. The undoped stacks' and crystalline oxides' values were calculated beforehand in the DFT code, with the same PAW files. A threshold shift is the vacuum step of a blank, which is the same stack with a layer of HfO₂, less this stack's.", "check_against_measurements": "This method missed its check: for six elements, differences between mean shifts were 0.32 V off, where 0.25 was allowed and predicting no change gives 0.44. That supports a large change's direction, and not its size. The other quantities are unchecked. No measured shift was compared for Ce. No measured shift was compared for Lu.", "limits": "There is no silicon channel, gate metal or fixed charge, and the layer was put at the interface by hand. The potentials have no explicit long-range electrostatics. PET-MAD's energies favour large dipoles more than r²SCAN's do, so it probably exaggerates differences between layers. The slab's free faces can set its gap. The melt's height is fixed by an assumed volume for each oxide, which the added thickness mostly repeats.", "note": "This is one small glass. Its step scatters from glass to glass by 0.6 to 1.2 V, depending on the layer, so only the mean of many is a prediction. A state's shares are as the DFT code divides it among the atoms, and another division would give other shares.", "zero_of_the_shifts": "The blank only adds HfO₂ to HfO₂, which should shift nothing, yet its vacuum step lies 0.26 ± 0.05 V from that of the stack with no layer, for an unknown cause. So the zero of these shifts is unsure by about that much, and those from the blank were mostly more negative than the measured ones.", "threshold_shift_of_all_cells_V": {"mean": -0.427, "standard_error": 0.062, "cells": 127, "mean_from_the_stack_with_no_layer": -0.159}, "r2SCAN": {"vacuum_step_hafnia_less_silica_eV": -1.379, "slab_gap_eV": 1.251, "highest_filled_state_shares": {"Si": 0.02, "O": 0.91, "Hf": 0.0, "Ce": 0.06, "Lu": 0.01}, "lowest_empty_state_shares": {"Si": 0.0, "O": 0.04, "Hf": 0.0, "Ce": 0.96, "Lu": 0.0}, "threshold_shift_V": -0.473, "largest_force_left_eV_per_angstrom": 0.321, "dopants": {"Ce": {"effective_coordination_number": 4.72, "oxygen_bond_angstrom": 2.221, "share_of_its_oxygens_on_Si": 0.17, "share_of_its_oxygens_on_Hf": 0.7}, "Lu": {"effective_coordination_number": 5.55, "oxygen_bond_angstrom": 2.234, "share_of_its_oxygens_on_Si": 0.08, "share_of_its_oxygens_on_Hf": 0.83}}, "Si_O_Si_bridges": 44, "oxygens_on_one_Si": 8, "O_O_bonds": 0}, "structure_from_the_learned_potentials": {"cell_angstrom": [10.5, 10.5, 29.0], "elements": "Si Si Si O O O O O Si O O O O O O O O O Si O Si O O O Si O O O O O Si O Si O O Si Si O Si Si Si O O O Si O O O Si O O Si O Si Si O O O O O O O O Si O O O Si Si O Si Si Hf O O Hf Hf O Hf O O O O O O Hf O Hf O Hf Hf O O Hf Hf O O O O Hf O O Hf O O O O Hf Hf Hf O Hf O O O O O Hf O O O O O Hf O Hf Hf O Hf O O O Hf O Hf O O O O O Hf O O O O O O O O O O Ce O Lu Lu O Ce O O Ce O O Ce O O Ce Ce", "tags": "10100011001001011011010010101011010110001111011001101101000110010101100012212221222112122222121212221112112111221111212111212122111122222121112111111111111111111111111", "positions_angstrom": [[5.388, 8.015, 11.305], [5.356, 6.507, 5.666], [5.629, 1.373, 8.918], [4.18, 5.397, 5.505], [1.628, 4.806, 5.433], [1.114, 8.47, 7.6], [4.597, 1.616, 10.154], [2.393, 0.561, 11.377], [8.049, 5.33, 5.878], [6.78, 2.412, 8.33], [4.212, 0.801, 13.678], [6.089, 2.103, 5.814], [2.906, 4.525, 7.729], [0.024, 1.041, 10.499], [0.042, 10.028, 5.801], [5.843, 3.692, 11.249], [4.17, 7.99, 12.336], [6.75, 5.894, 5.072], [2.902, 5.598, 8.961], [6.048, 9.49, 11.816], [1.043, 8.726, 6.008], [5.224, 8.088, 9.68], [2.514, 9.02, 5.448], [9.442, 9.755, 8.134], [0.468, 1.943, 9.226], [4.476, 9.098, 7.352], [2.151, 6.055, 12.148], [7.927, 3.803, 6.386], [0.447, 10.117, 12.786], [8.487, 1.21, 6.583], [9.392, 4.031, 10.488], [2.037, 2.328, 9.459], [0.017, 8.71, 8.758], [0.22, 4.384, 11.348], [3.513, 2.834, 5.792], [0.858, 10.363, 11.246], [6.991, 2.864, 12.038], [0.571, 7.324, 5.347], [4.574, 1.642, 6.165], [4.758, 7.742, 8.186], [3.071, 1.827, 10.597], [8.368, 3.548, 11.598], [6.487, 0.083, 9.38], [2.833, 6.578, 14.655], [0.358, 5.767, 5.786], [9.849, 3.078, 9.271], [0.826, 9.183, 10.114], [5.62, 6.753, 7.248], [9.351, 6.058, 8.312], [1.473, 5.854, 9.673], [8.79, 5.229, 9.583], [4.083, 9.208, 5.771], [3.94, 5.062, 10.12], [2.85, 5.498, 13.463], [9.804, 0.37, 7.005], [9.63, 7.438, 9.071], [4.896, 7.964, 5.047], [0.142, 5.61, 7.407], [4.504, 1.344, 7.77], [7.119, 1.337, 11.555], [4.31, 5.009, 12.917], [0.369, 1.413, 7.71], [4.37, 0.25, 5.347], [4.372, 4.272, 11.471], [9.456, 5.36, 5.051], [10.34, 6.958, 11.608], [3.315, 7.041, 8.352], [0.902, 5.852, 11.198], [7.095, 10.38, 10.89], [8.207, 6.273, 7.198], [3.06, 4.377, 6.106], [7.349, 2.369, 6.794], [4.026, 6.915, 16.332], [9.907, 5.218, 23.897], [6.41, 8.025, 23.952], [10.26, 9.883, 14.752], [1.161, 9.176, 23.522], [9.909, 10.468, 23.898], [8.158, 3.925, 23.526], [10.068, 6.862, 15.832], [1.159, 7.706, 22.131], [1.157, 5.182, 21.939], [2.908, 5.218, 23.893], [3.154, 9.427, 18.765], [0.921, 6.442, 18.054], [2.909, 1.342, 22.423], [2.285, 3.765, 19.369], [8.161, 9.175, 23.526], [6.406, 2.775, 23.953], [6.408, 1.339, 22.428], [1.158, 3.926, 23.521], [8.156, 2.454, 22.14], [7.913, 3.494, 18.734], [2.91, 6.592, 22.423], [8.19, 10.464, 19.803], [4.667, 10.431, 21.94], [9.322, 9.005, 19.281], [2.91, 8.028, 23.948], [4.664, 5.182, 21.941], [4.659, 3.926, 23.523], [9.186, 4.324, 15.867], [5.698, 7.417, 15.369], [1.084, 2.152, 19.789], [8.159, 7.705, 22.137], [9.929, 6.424, 20.302], [6.345, 1.323, 20.279], [8.158, 5.179, 21.943], [9.786, 7.701, 17.892], [5.695, 1.805, 14.955], [6.316, 2.356, 18.483], [4.661, 7.706, 22.135], [9.907, 1.34, 22.426], [10.299, 3.887, 19.66], [3.132, 5.178, 16.916], [1.063, 3.279, 16.547], [6.555, 6.067, 20.268], [8.158, 10.43, 21.943], [4.427, 0.021, 19.766], [6.408, 5.216, 23.9], [9.817, 1.214, 20.273], [2.968, 6.351, 20.287], [6.664, 2.845, 13.603], [1.157, 10.431, 21.939], [8.409, 5.134, 19.742], [9.912, 8.028, 23.949], [2.151, 10.055, 17.142], [4.662, 9.176, 23.524], [1.157, 2.455, 22.132], [1.186, 5.431, 19.774], [1.552, 1.289, 18.048], [6.24, 9.448, 19.342], [0.42, 9.182, 16.732], [6.41, 6.59, 22.427], [4.659, 2.456, 22.134], [9.908, 6.591, 22.425], [6.409, 10.466, 23.902], [2.91, 10.468, 23.892], [6.716, 2.61, 16.464], [2.907, 2.778, 23.947], [1.731, 0.37, 15.22], [4.747, 5.68, 19.572], [2.915, 1.302, 20.362], [9.909, 2.778, 23.95], [4.962, 7.002, 18.094], [8.457, 9.559, 10.941], [8.468, 6.165, 18.041], [8.145, 6.01, 13.615], [8.834, 8.676, 14.1], [1.971, 4.234, 14.032], [9.379, 1.019, 15.261], [3.258, 3.03, 11.709], [8.471, 7.71, 12.172], [6.564, 6.945, 11.546], [4.652, 9.196, 14.026], [3.176, 3.104, 17.516], [7.794, 0.799, 18.015], [6.264, 9.249, 17.187], [3.921, 2.588, 15.522], [4.657, 1.125, 18.034], [2.464, 1.954, 14.012], [4.985, 3.895, 18.71], [6.083, 10.36, 15.29], [9.14, 2.519, 16.76], [8.076, 8.414, 16.802], [3.572, 8.907, 16.068], [0.939, 5.228, 15.973], [7.963, 6.396, 15.496]]}, "structure_after_r2SCAN": {"cell_angstrom": [10.5, 10.5, 29.0], "elements": "Si Si Si O O O O O Si O O O O O O O O O Si O Si O O O Si O O O O O Si O Si O O Si Si O Si Si Si O O O Si O O O Si O O Si O Si Si O O O O O O O O Si O O O Si Si O Si Si Hf O O Hf Hf O Hf O O O O O O Hf O Hf O Hf Hf O O Hf Hf O O O O Hf O O Hf O O O O Hf Hf Hf O Hf O O O O O Hf O O O O O Hf O Hf Hf O Hf O O O Hf O Hf O O O O O Hf O O O O O O O O O O Ce O Lu Lu O Ce O O Ce O O Ce O O Ce Ce", "tags": "10100011001001011011010010101011010110001111011001101101000110010101100012212221222112122222121212221112112111221111212111212122111122222121112111111111111111111111111", "positions_angstrom": [[5.502, 8.07, 11.275], [5.356, 6.507, 5.666], [5.7, 1.264, 8.849], [4.18, 5.397, 5.505], [1.628, 4.806, 5.433], [1.114, 8.47, 7.6], [4.767, 1.356, 10.179], [2.502, 0.483, 11.415], [8.049, 5.33, 5.878], [6.78, 2.412, 8.33], [4.372, 0.869, 13.472], [6.089, 2.103, 5.814], [2.906, 4.525, 7.729], [0.163, 1.053, 10.518], [0.042, 10.028, 5.801], [6.043, 3.601, 11.04], [4.292, 8.119, 12.311], [6.75, 5.894, 5.072], [2.96, 5.584, 8.947], [6.277, 9.498, 11.598], [1.043, 8.726, 6.008], [5.247, 8.061, 9.665], [2.514, 9.02, 5.448], [9.442, 9.755, 8.134], [0.667, 1.905, 9.218], [4.476, 9.098, 7.352], [2.411, 6.171, 12.091], [7.927, 3.803, 6.386], [0.587, 9.919, 12.727], [8.487, 1.21, 6.583], [9.645, 4.092, 10.517], [2.271, 2.104, 9.389], [0.017, 8.71, 8.758], [0.289, 4.605, 11.538], [3.513, 2.834, 5.792], [0.973, 10.312, 11.212], [7.204, 2.73, 11.765], [0.571, 7.324, 5.347], [4.574, 1.642, 6.165], [4.758, 7.742, 8.186], [3.254, 1.68, 10.6], [8.614, 3.419, 11.508], [6.613, -0.059, 9.091], [3.299, 6.632, 14.539], [0.358, 5.767, 5.786], [10.342, 3.257, 9.344], [0.928, 9.198, 10.031], [5.62, 6.753, 7.248], [9.351, 6.058, 8.312], [1.552, 5.808, 9.696], [8.878, 5.195, 9.602], [4.083, 9.208, 5.771], [4.076, 5.023, 10.016], [3.222, 5.579, 13.317], [9.804, 0.37, 7.005], [9.641, 7.427, 9.097], [4.896, 7.964, 5.047], [0.142, 5.61, 7.407], [4.504, 1.344, 7.77], [7.383, 1.287, 11.108], [4.615, 5.009, 12.716], [0.369, 1.413, 7.71], [4.37, 0.25, 5.347], [4.581, 4.194, 11.308], [9.456, 5.36, 5.051], [10.626, 7.183, 11.614], [3.315, 7.041, 8.352], [1.085, 5.986, 11.237], [7.293, 10.28, 10.58], [8.207, 6.273, 7.198], [3.06, 4.377, 6.106], [7.349, 2.369, 6.794], [4.476, 6.647, 16.287], [10.3, 5.088, 23.709], [6.803, 7.895, 23.764], [10.585, 9.44, 14.661], [1.553, 9.046, 23.333], [10.302, 10.338, 23.71], [8.55, 3.795, 23.338], [10.622, 6.808, 15.551], [1.552, 7.576, 21.943], [1.55, 5.052, 21.751], [3.3, 5.088, 23.705], [3.444, 9.3, 18.763], [1.326, 6.258, 17.86], [3.302, 1.212, 22.235], [2.61, 3.643, 19.105], [8.554, 9.045, 23.338], [6.798, 2.645, 23.765], [6.801, 1.209, 22.24], [1.551, 3.796, 23.333], [8.549, 2.324, 21.951], [8.275, 3.358, 18.445], [3.302, 6.462, 22.235], [8.574, 10.339, 19.635], [5.06, 10.301, 21.752], [9.647, 8.829, 19.205], [3.302, 7.898, 23.76], [5.057, 5.052, 21.753], [5.052, 3.796, 23.335], [9.702, 4.161, 15.736], [6.243, 7.095, 15.522], [1.456, 2.019, 19.629], [8.552, 7.575, 21.949], [10.3, 6.314, 20.067], [6.756, 1.205, 20.071], [8.551, 5.049, 21.755], [10.17, 7.534, 17.842], [5.934, 1.585, 14.696], [6.714, 2.172, 18.25], [5.054, 7.576, 21.947], [10.299, 1.21, 22.238], [10.65, 3.746, 19.515], [3.481, 4.933, 16.689], [1.628, 2.825, 15.911], [6.951, 5.864, 20.084], [8.551, 10.3, 21.755], [4.809, -0.111, 19.599], [6.801, 5.086, 23.712], [10.197, 1.07, 20.068], [3.337, 6.176, 20.124], [6.898, 2.573, 13.33], [1.55, 10.301, 21.751], [8.792, 4.961, 19.528], [10.305, 7.898, 23.761], [2.513, 9.859, 17.089], [5.055, 9.046, 23.336], [1.549, 2.325, 21.944], [1.565, 5.298, 19.609], [1.932, 1.175, 17.874], [6.599, 9.338, 19.081], [0.789, 9.02, 16.751], [6.803, 6.46, 22.239], [5.052, 2.326, 21.946], [10.301, 6.461, 22.237], [6.802, 10.336, 23.714], [3.303, 10.338, 23.704], [7.131, 2.31, 16.196], [3.3, 2.648, 23.759], [2.3, -0.154, 14.992], [5.124, 5.424, 19.492], [3.323, 1.23, 20.176], [10.302, 2.648, 23.762], [5.269, 6.792, 18.086], [8.653, 9.462, 10.706], [8.878, 5.989, 17.826], [8.452, 5.862, 13.354], [9.037, 8.411, 14.004], [2.359, 4.305, 13.891], [9.857, 0.665, 15.136], [3.462, 2.975, 11.604], [8.588, 7.618, 11.939], [6.6, 6.919, 11.521], [4.239, 9.283, 14.059], [3.596, 2.844, 17.382], [8.244, 0.665, 17.818], [6.662, 9.001, 16.938], [4.304, 2.497, 15.382], [5.001, 0.974, 17.838], [2.599, 1.972, 14.102], [5.37, 3.691, 18.506], [6.087, 10.113, 15.091], [9.428, 2.261, 16.481], [8.572, 8.292, 16.655], [3.997, 8.623, 16.229], [1.354, 5.064, 15.82], [8.458, 6.286, 15.241]]}, "run_times": ["melt and quench of 2 cells with the learned potential PET-MAD, 64 runs (167 atoms): 2,022 to 11,481 s each on 4 vCPUs (AMD EPYC, Intel Xeon).", "r²SCAN relaxation, 128 runs (167 atoms): 419 to 11,751 s each on 16 vCPUs (AMD EPYC, Intel Xeon).", "HSE06 single point, 4 runs (167 atoms): 603 to 1,278 s each on 16 vCPUs (AMD EPYC, Intel Xeon)."]}